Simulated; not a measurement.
{"formula": "GdH3", "space_group": "P-3c1", "property": "surface energy and band edges", "of": {"face": "(1 0 -1 0)", "termination": "GdH3, with H at 1.71 Å beneath it as cut"}, "method": {"name": "r²SCAN on a slab, with HSE06 for the band edges that are marked so", "program": "dft", "known_error": "Magnets with a gap are untested, and on ten faces of other crystals ionisation energies were on average 0.8 eV too low in r²SCAN and 0.4 eV off in HSE06, and up to 1.7 and 1.1 too low."}, "notes": ["Those differ slightly, which adds to the error of any difference between the runs, and can by itself fail a check.", "The slab was started in the crystal's magnetic order, and no other was tried at the face.", "The moments are sizes, for each element's outermost atoms, however deep those lie. Each is within a sphere whose radius is about 0.4 of its atom's shortest bond, so a change in that bond at the face changes the value by that alone.", "The slab's atoms weren't shaken in DFT, so any distortion that orders the orbitals at the face may have been missed. In our tests with a U on six faces whose ions have a choice of orbitals, shaking lowered two surface energies, by 12 and 23%.", "The slab is bare and stoichiometric. A learned potential (PET-OMat, with Tb for Gd) chose its cut and starting positions, from which r²SCAN relaxed it, with its middle held. A reconstruction may have been missed.", "The remaining notes are on the crystal's structure and ground state.", "r²SCAN can choose the wrong magnetic order, or give one to a crystal that really has none."], "caution": "The crystal's structure or ground state is in some doubt; see the notes after the results.", "structure": {"cell": {"a": 6.432, "c": 6.694}, "sites": [["Gd", "6f", 0.3366, 0, 0.25], ["H", "2a", 0, 0, 0.25], ["H", "4d", "1/3", "2/3", 0.1893], ["H", "12g", 0.0278, 0.3498, 0.908]], "relaxed_in": "r²SCAN", "starting_structure": "a measured one from the Crystallography Open Database", "slab": {"atoms": 72, "thickness_A": 16.7, "surface_cell": {"a": 6.43, "b": 6.69, "gamma": 90.0}}}, "values": {"surface_energy_J_per_m2": 1.13, "ionisation_energy_eV": 2.74, "electron_affinity_eV": 2.44, "ionisation_energy_hse06_eV": 2.8, "electron_affinity_hse06_eV": 2.32, "gap_at_face_eV": 0.3, "tensile_surface_stress_averaged_over_directions_N_per_m": 0.3, "outer_atoms_move_out_from_slab_middle_A": {"H": {"least": -0.27, "greatest": 0.1}, "Gd": -0.2}, "moment_within_spheres_of_topmost_atoms_μB": {"Gd": 6.75}, "their_moment_within_spheres_in_the_crystal_μB": {"Gd": 6.82}}, "ground_state": {"method": "r²SCAN", "program": "dft", "energy_above_hull_meV_per_atom": 0, "magnetic_order": "antiferromagnetic", "kind_of_order_is_decided_in_this_method": false}, "notes_on_the_results": {"notes": ["The cut breaks 27.9 Gd–H (2.17 to 2.36 Å) bonds per nm², besides 18.6 Gd–Gd (3.70 Å) contacts, for the two new faces together.", "The remaining notes are on the crystal's structure and ground state.", "The magnetic order is undecided, since the lowest states are too close to rank with confidence.", "In r²SCAN, a gap as narrow as this crystal's is often half the real one, or less."]}, "run_times": {"this_property": ["The learned potential PET-OMat, first guess at the structure, which DFT may not use (24 atoms): 8 s on 4 vCPUs (AMD EPYC).", "The learned potential PET-OMat, screening and relaxations of candidate slabs, 4 runs: from 1.7 min (at most 96 atoms, 1 face) to 5.6 min (at most 96 atoms, 10 faces) on 16 vCPUs (AMD EPYC), summing to 13 min.", "r²SCAN relaxation in a fixed cell, 6 runs (spin-polarised, cell with vacuum): from 31 s (48 atoms, 16 k-points, 4 steps) to 3.3 min (120 atoms, 12 k-points, 4 steps) on 16 vCPUs (AMD EPYC), summing to 8.0 min.", "r²SCAN single point, 12 runs (spin-polarised): from 10 s (24 atoms, 150 k-points) to 3.1 min (120 atoms, 20 k-points, cell with vacuum) on 16 vCPUs (AMD EPYC), summing to 9.3 min.", "r²SCAN single point with band energies, 4 runs (spin-polarised): from 11 s (24 atoms, 5×5×5 k-mesh, bands at 1 k-point) to 5.3 min (120 atoms, 20 k-points, bands at 17 k-points, cell with vacuum) on 16 vCPUs (AMD EPYC), summing to 8.1 min.", "r²SCAN single point with band energies (24 atoms, 36 k-points, bands at 1 k-point, spin-polarised): 17 s on 4 vCPUs (AMD EPYC).", "HSE06 single point (24 atoms, 36 k-points, spin-polarised): 30 s on 16 vCPUs (AMD EPYC).", "PBEsol+U single point, 2 runs (24 atoms, 18 k-points, spin-polarised): 10 to 11 s each on 4 vCPUs (AMD EPYC).", "PBEsol+U search for the lowest filling of the orbitals (24 atoms, 18 k-points, spin-polarised, light settings): 28 s on 4 vCPUs (AMD EPYC).", "HSE06 single point (24 atoms, 36 k-points, spin-polarised): 75 s on 16 vCPUs (AMD EPYC).", "HSE06 single point, 3 runs (spin-polarised, cell with vacuum): from 2.0 min (48 atoms, 9 k-points) to 3.0 min (72 atoms, 6 k-points) on 16 vCPUs (AMD EPYC), summing to 7.0 min.", "Together these used 13 vCPU-hours.", "These runs were for 3 cuts of its faces together."]}}